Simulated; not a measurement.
{"formula": "Zr3Bi2", "space_group": "Pnma", "property": "orbital make-up of the electronic states", "method": {"name": "r²SCAN+rVV10, with Löwdin's projections of the states", "program": "our DFT code", "known_error": "In our tests on 61 crystals, our DFT code and VASP agreed within 0.05 eV on a centre and 1 point on a share nine times in ten, but another choice of orbitals often changes a share by 10 to 60% of itself, and typically moves a centre by 0.1 eV, or by 0.3 for an early metal's d and 0.7 for a metal's p."}, "notes": ["Our DFT code projects the states on free atoms' orbitals, made orthogonal by Löwdin's method, and our own script averages over energy, so counts and shares are approximate.", "A shell's centre is the mean energy of the middle 80% of its filled states, over all its element's atoms, and its marks are the means around their 10% and 90% points. Its count includes its share of the bonds, so a formally empty shell has one too.", "Energies are from the Fermi level, and states are counted down to −17 eV. A shell may have gaps between its marks, so its centre is a mean and needn't be a level. Weight in a distant band can pull a mark far out, and the centre too.", "Densities of states are of both spins, and are converged to about 5%, except beside narrow peaks and in dips. Those at the Fermi level are averaged over about 0.1 eV, so beside a steep edge they take in its tail.", "The rest of the states lies in shells that aren't named, such as most elements' outer s, or in no orbital, as between the atoms. Most metals' empty p shells aren't projected on, so their neighbours' counts and shares take in part of that weight.", "These states are calculated without spin–orbit coupling, which would split Bi 6p."], "caution": "The crystal's structure or ground state is in some doubt; see the notes after the results.", "values": {"filled_shells": {"Zr 4d": {"electrons_per_atom": 3.2, "centre_eV": -1.81, "lower_mark_eV": -5.3, "upper_mark_eV": -0.4}, "Bi 6s": {"electrons_per_atom": 1.6, "centre_eV": -11.62, "lower_mark_eV": -12.2, "upper_mark_eV": -10.2}, "Bi 6p": {"electrons_per_atom": 3.6, "centre_eV": -3.32, "lower_mark_eV": -4.9, "upper_mark_eV": -1.8}}, "states_at_the_fermi_level_per_eV_per_atom": 0.54, "mean_states_per_eV_per_atom_in_ranges_from_the_fermi_level": {"−1.5 to 0 eV": 0.8, "−0.3 to 0 eV": 0.5, "0 to 0.3 eV": 0.57, "0 to 1.5 eV": 0.66}, "shares_at_the_fermi_level_percent": {"Zr 4d": 87, "Bi 6p": 6, "Bi 6s": 1, "the rest": 6}, "states_at_the_fermi_level_per_eV_per_atom_of_its_element": {"Zr 4d": 0.78, "Bi 6s": 0.009, "Bi 6p": 0.086}}, "structure": {"cell": {"a": 11.514, "b": 4.015, "c": 10.735}, "sites": [["Zr", "4c", 0.0381, 0.25, 0.1184], ["Zr", "4c", 0.2023, 0.25, 0.7899], ["Zr", "4c", 0.3741, 0.25, 0.0831], ["Bi", "4c", 0.3, 0.25, 0.5001], ["Bi", "4c", 0.4575, 0.25, 0.8235]], "relaxed_in": "r²SCAN+rVV10", "starting_structure": "a calculated one from the Alexandria database"}, "ground_state": {"method": "r²SCAN+rVV10", "program": "our DFT code", "energy_above_hull_meV_per_atom": 37, "magnetic_order": "antiferromagnetic", "kind_of_order_is_decided_in_this_method": false}, "notes_on_the_results": {"notes": ["Within 1.5 eV of the Fermi level the density of states, per eV and atom and averaged over about 0.1 eV, is highest (1.37) at −1.05 eV. It stays above half of that from −1.33 to −0.43 eV. Within 1.5 eV of the Fermi level it is lowest (0.13) at the lower end of that range.", "The remaining notes are on the crystal's structure and ground state.", "The magnetic order is undecided, since the lowest states are too close to rank with confidence. DFT often gives a metal weak moments that the real one lacks, so this one's may not be real."]}, "run_times": {"this_property": ["Our DFT code, r²SCAN+rVV10 single point with density of states (40 atoms, 81 k-points, 400-point k-mesh for the density of states, spin-polarised): 33 min on 16 vCPUs (Intel Xeon)."]}}